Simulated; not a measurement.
{"formula": "K2NaTlO3", "space_group": "P2_1/c", "property": "spin–orbit splittings at the band edges", "method": {"name": "r²SCAN with spin–orbit coupling", "program": "dft", "known_error": "In our tests on 11 semiconductors with no atom heavier than tellurium, r²SCAN's split-off energies were typically 5% under the measured ones (in Carrier and Wei, arXiv:cond-mat/0403409), while its gaps are usually too narrow, and its spin splittings have had only one test against measurement (Sakano et al., arXiv:1205.3005)."}, "notes": ["The bands, and so the gap, were made self-consistent with spin–orbit coupling, with no atom moved.", "The crystal has an inversion, which with time reversal keeps every level twofold, so no band's spins are split.", "The remaining notes are on the crystal's structure and ground state.", "The gap in r²SCAN is typically 20 to 30% too narrow, by our tests."], "values": {"r²SCAN_gap_without_the_coupling_eV": 1.72, "r²SCAN_gap_with_the_coupling_eV": 1.72, "valence_top_at": "Γ", "conduction_bottom_at": "Γ", "valence_spin_splitting_meV": 0, "valence_spin_splitting_coefficient_α_eV_Å": 0, "conduction_spin_splitting_meV": 0, "conduction_spin_splitting_coefficient_α_eV_Å": 0}, "structure": {"cell": {"a": 6.304, "b": 6.947, "c": 12.024, "beta": 96.18}, "sites": [["K", "4e", 0.0709, 0.1423, 0.1395], ["K", "4e", 0.4252, 0.6647, 0.8589], ["Na", "4e", 0.3602, 0.1236, 0.9126], ["Tl", "4e", 0.1443, 0.6296, 0.0928], ["O", "4e", 0.2022, 0.1016, 0.4648], ["O", "4e", 0.2415, 0.0063, 0.7454], ["O", "4e", 0.2778, 0.6191, 0.5312]], "relaxed_in": "r²SCAN", "starting_structure": "a calculated one from the Materials Project"}, "ground_state": {"method": "r²SCAN", "program": "dft", "energy_above_hull_meV_per_atom": 1, "magnetic_order": "none"}, "notes_on_the_results": {"notes": ["Without the coupling, neither edge is a threefold level that lies clear of the other bands, so no split-off energy is given."]}, "run_times": {"this_property": ["r²SCAN+SOC single point with band energies (28 atoms, 24 k-points, with a search for the band edges over many further k-points): 31 s on 16 vCPUs (AMD EPYC)."]}}